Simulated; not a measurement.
{"formula": "KZnBe3F9", "space_group": "P-6c2", "property": "elastic stiffness", "method": {"name": "r²SCAN, from the stresses under strains of about 1% with the atoms relaxed, at 0 K", "program": "dft", "known_error": "In our tests of r²SCAN on semiconductors and insulators without moments, the bulk modulus was typically 6% from the measured one (167 crystals), and the shear modulus 4%, mostly too high (57)."}, "notes": ["The constants are the independent ones, in Voigt's notation, with x along a and y in the plane of a and b.", "The first three moduli are a polycrystal's, as Hill's means of Reuss's and Voigt's bounds, and they give the sound speeds and the Debye temperature. The hydrostatic bulk modulus is a single crystal's, in the limit of zero pressure. The minimum conductivity is Cahill's estimate of what vibrations alone would carry in the same solid fully disordered, at high temperature, and isn't the crystal's.", "An elastically stable crystal can still have unstable vibrations.", "The remaining notes are on the crystal's structure and ground state.", "The gap of a halide in r²SCAN is typically 25 to 35% too narrow, by our tests."], "structure": {"cell": {"a": 6.566, "c": 9.635}, "sites": [["K", "2a", 0, 0, 0], ["Zn", "2c", "1/3", "2/3", 0], ["Be", "6k", 0.4475, 0.0555, 0.25], ["F", "6k", 0.4237, 0.2833, 0.25], ["F", "12l", 0.0822, 0.4094, 0.1182]], "relaxed_in": "r²SCAN", "starting_structure": "a measured one from the Crystallography Open Database"}, "values": {"bulk_modulus_GPa": 52.9, "shear_modulus_GPa": 23.9, "young_modulus_GPa": 62.3, "poisson_ratio": 0.3, "elastically_stable": true, "elastic_constants_GPa": {"C11": 83.9, "C12": 33.2, "C13": 39.0, "C33": 86.6, "C44": 23.2}, "density_g_per_cm3": 2.79, "hydrostatic_bulk_modulus_GPa": 52.9, "bulk_modulus_bounds_GPa": [52.9, 52.9], "shear_modulus_bounds_GPa": [23.8, 23.9], "universal_anisotropy_index": 0.02, "bulk_over_shear_modulus": 2.22, "young_moduli_along_x_y_z_GPa": [62.7, 62.7, 60.6], "linear_compressibilities_along_x_y_z_per_TPa": [6.71, 6.71, 5.51], "longitudinal_sound_speed_km_per_s": 5.51, "transverse_sound_speed_km_per_s": 2.92, "mean_sound_speed_km_per_s": 3.27, "debye_temperature_K": 415, "minimum_lattice_thermal_conductivity_W_per_m_K": 1.2}, "ground_state": {"method": "r²SCAN", "program": "dft", "energy_above_hull_meV_per_atom": 0, "magnetic_order": "none"}, "run_times": {"this_property": ["r²SCAN relaxation in a fixed cell for the elastic constants, 5 runs (28 atoms, 75 k-points): from 10 s (1 step) to 39 s (5 steps) on 16 vCPUs (AMD EPYC), summing to 1.9 min."]}}